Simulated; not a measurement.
{"formula": "Gd3Si2S8Br", "space_group": "C2/c", "property": "band gap", "method": {"name": "HSE06, without phonons or spin–orbit coupling", "program": "dft", "known_error": "In our tests on 150 semiconductors to which it gave 1 to 4 eV, HSE06 missed the measured gap by 0.3 eV on average, and was up to about 1 eV too narrow in ionic ones."}, "notes": ["HSE06 with spin–orbit coupling isn't set up here for magnets.", "The remaining notes are on the crystal's structure and ground state.", "r²SCAN can choose the wrong magnetic order, or give one to a crystal that really has none."], "caution": "The crystal's structure or ground state is in some doubt; see the notes after the results.", "structure": {"cell": {"a": 15.744, "b": 7.526, "c": 10.809, "beta": 100.19}, "sites": [["Gd", "4e", 0, 0.1335, 0.25], ["Gd", "8f", 0.2011, 0.3747, 0.6801], ["Si", "8f", 0.1569, 0.0372, 0.0227], ["S", "8f", 0.0678, 0.1693, 0.5315], ["S", "8f", 0.1421, 0.2559, 0.1398], ["S", "8f", 0.1442, 0.0959, 0.8293], ["S", "8f", 0.2175, 0.4352, 0.4121], ["Br", "4e", 0, 0.5139, 0.25]], "relaxed_in": "r²SCAN", "starting_structure": "a measured one from the Crystallography Open Database"}, "values": {"band_gap_eV": 3.47, "gap_type": "direct", "valence_top_at": "Γ", "conduction_bottom_at": "Γ", "least_direct_gap_eV": 3.47, "band_gap_with_spin_orbit_eV": null}, "ground_state": {"method": "r²SCAN", "program": "dft", "energy_above_hull_meV_per_atom": 4, "band_gap_eV": 2.45, "magnetic_order": "antiferromagnetic", "kind_of_order_is_decided_in_this_method": false}, "notes_on_the_results": {"notes": ["The remaining notes are on the crystal's structure and ground state.", "The magnetic order is undecided, since the lowest states are too close to rank with confidence."]}, "run_times": {"this_property": ["HSE06 single point with band energies (28 atoms, 15 k-points, bands at 6 k-points, spin-polarised): 3.7 min on 16 vCPUs (AMD EPYC)."]}}